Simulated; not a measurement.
{"formula": "ZnSiAs2", "space_group": "I-42d", "property": "point defect", "of": {"defect": "P on Si's site"}, "method": {"name": "DD-RSH-CAM supercell at one k-point, with the atoms held where r²SCAN left them after a search in PBEsol, and corrected for its size", "program": "VASP 6.6.1, with our DFT code for the band gap and the permittivities, and pydefect 0.10.1 for the correction", "known_error": "Seventeen donors' levels were 0.19 eV from measured ones on average, but the six deeper than 0.1 eV were 0.4 off and the worst 1.7."}, "notes": ["VASP then ran DD-RSH-CAM on four of the defect's structures and on the perfect cell, with the atoms held. Those are the states that were stable in r²SCAN or might become so, and the hybrid hasn't tested any other charge. The valence-band top is the perfect cell's highest level, moved by r²SCAN's step from its k-point to the true top, and the gap of 1.8 eV is DD-RSH-CAM's by our DFT code. DD-RSH-CAM's share of exact exchange falls from 100% at short range to 9% at long range, which is the inverse of the crystal's electronic permittivity, and is half way between at 0.4 Å.", "Only the nearest neighbours are listed, so longer bonds may be left out.", "The remaining notes are on the crystal's structure and ground state.", "The gap in r²SCAN is typically 20 to 30% too narrow, by our tests."], "caution": "Some of these results are doubtful; see the notes after them.", "values": {"host_band_gap_eV": 1.77, "stable_charges": [1, 0, -1], "transition_levels": [{"charges": "+1/0", "above_valence_band_eV": 1.37, "below_conduction_band_eV": 0.39}, {"charges": "0/-1", "above_valence_band_eV": 1.49, "below_conduction_band_eV": 0.28}]}, "structure": {"cell": {"a": 5.606, "c": 10.926}, "sites": [["Zn", "4a", 0, 0, 0], ["Si", "4b", 0, 0, 0.5], ["As", "8d", 0.2628, 0.25, 0.125]], "relaxed_in": "r²SCAN", "starting_structure": "a calculated one from the Materials Project"}, "ground_state": {"method": "r²SCAN", "program": "our DFT code", "energy_above_hull_meV_per_atom": 0, "magnetic_order": "none"}, "notes_on_the_results": {"notes": ["Charges from +1 to −3 were calculated, in a supercell of 48 atoms whose images lie 10.4 Å apart. There, at one mean-value k-point, away from Γ, VASP relaxed 16 defect structures with PBEsol, and then, with r²SCAN, the best at each charge that the defect held. A relaxation stops, often at its first step in the second functional, once it is predicted to gain under 4 meV more in the first or 8 meV in the second, and that gain is counted. One that runs out of steps may have up to 50 meV left. The size correction (after Kumagai and Oba) uses a static permittivity of 12.6.", "As the Fermi level rises through the gap, the defect's charge goes from +1 to 0, then −1. (+1/0) lies 1.37 eV above the valence-band top and 0.39 eV below the conduction-band bottom. (0/−1) lies 1.49 eV above the valence-band top and 0.28 eV below the conduction-band bottom.", "Counting from the valence-band top, the study from r²SCAN's energies, in HSE06's gap of 1.8 eV, has (+1/0) at 1.22 eV; (0/−1) at 1.45 eV. That puts (+1/0) 0.54 eV and (0/−1) 0.32 eV below HSE06's conduction-band bottom.", "At a charge of +1, it has 4 As at 2.36 Å, where Si had 4 As at 2.37 Å. At a charge of 0, with one unpaired electron and 76% of the atoms' spin on four As and one P, it has 4 As at 2.40 to 2.45 Å, where Si had 4 As at 2.37 Å. At a charge of −1, it has 3 As at 2.33 to 2.36 Å, where Si had 4 As at 2.37 Å, and lies 1.3 Å off the site.", "The charge 0 is stable by only 0.06 eV, which is within this method's error, so it may not be stable at all."]}, "run_times": {"this_property": ["Our DFT code, r²SCAN DFPT permittivity and Born charges with their ground state (8 atoms, 147 k-points, 9×9×9 k-mesh for the density and further k-points of its own for the field's response): 24 s on 16 vCPUs (AMD EPYC).", "Our DFT code, RPA@r²SCAN dielectric matrix at one q-point with its ground state (8 atoms, 4 k-points, 716 empty bands, 150 eV screening cutoff): 11 s on 16 vCPUs (Intel Xeon).", "Our DFT code, DD-RSH-CAM single point (8 atoms, 5×5×5 k-mesh): 43 s on 16 vCPUs (Intel Xeon).", "Our DFT code, DD-RSH-CAM's screened stand-in single point with band energies (8 atoms, 5×5×5 k-mesh, bands at 3 k-points): 54 s on 16 vCPUs (AMD EPYC).", "Our DFT code, r²SCAN single point (8 atoms, 75 k-points): 4 s on 4 vCPUs (AMD EPYC).", "Our DFT code, HSE06 single point with band energies (8 atoms, 5×5×5 k-mesh, bands at 3 k-points): 44 s on 16 vCPUs (AMD EPYC).", "Our DFT code, r²SCAN single point with band energies (8 atoms, 5×5×5 k-mesh, bands at 4 k-points): 4 s on 4 vCPUs (AMD EPYC).", "Our DFT code, r²SCAN DFPT Γ-point phonons, permittivity and Born charges with their ground state (8 atoms, 147 k-points, 9×9×9 k-mesh for the density and further k-points of its own for the field's response): 49 s on 16 vCPUs (AMD EPYC).", "pydefect, finite-size charge corrections, 23 runs: 1 to 3 s each on 4 vCPUs (AMD EPYC), summing to 45 s.", "Its runs, timed or not, include those on the perfect crystal, and the semilocal search for the defect's structures."]}}